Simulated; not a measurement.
{"material": "I4₁md NbP(001) on Fm-3m PaN(100)", "family": "joints between two conductors", "design": {"substrate": "PaN", "film": "NbP", "fit": 1}, "method": "One abrupt interface between two stoichiometric slabs in vacuum, at 0 K, with the film strained to the substrate. Indices are on the axes of each space group's standard setting. Each crystal was relaxed beforehand in r²SCAN+rVV10 in VASP. The learned potential PET-MAD ranked its faces and endings, and with D3 chose the arrangement, and but for magnetic metals and some other magnets set the film's thinning and inner displacements and each slab's far face, which DFT holds as they are. On earlier builds of our DFT code (PAW, 480 eV, dipole correction), r²SCAN+rVV10 first relaxed up to 6 Å on each side of the interface, and the same atoms of each slab alone, for up to three pairs of endings. The reported pair is the one that then had the highest work of separation less the cost of its two cuts, which is the potential's less what the bare slabs gain in DFT. The (001) of NbP is cut with its metal outermost. Wherever its bare slab's outer plane isn't yet wholly of P, the method starts that slab again with its outer bilayer slid and turned over, so that each Nb lies over an atom of P in the next bilayer, and each P over one of Nb. The film is then joined to the substrate again. PET-MAD, with D3, tries 48 placings of the two relaxed slabs as rigid bodies, and r²SCAN+rVV10 relaxes the best. That cell ends 1.40 J/m² above the first, so the first is reported. In the reported joined cell, NbP's outer plane is still wholly of Nb. The other bare slab is the search's own, and may not be its lowest.", "check_against_measurements": {"summary": "The works were compared with published values for 30 pairs. The 6 pairs of solid elements, whose values rest on estimated surface energies, were 0.27 J/m² off (root mean square), but the 24 of a metal on a carbide, nitride or boride, mostly measured as liquid drops and then raised by 28% (the median by which the solid metals' calculated surface energies exceed their liquids' measured surface tensions), were 1.3 J/m² too high on average, and their differences hardly beat predicting none (1.15 against 1.26 J/m²). The work functions of 41 faces, nearly all of elements, were 0.31 eV off, and 0.11 eV too low on average. Works between other compounds, and the distance, are unchecked. About a fifth of the library was added after this comparison: most of its magnets, ordered alloys and semimetals, every crystal of over 24 atoms, and those with Pr, Nd or a noble gas.", "properties": {"work of separation": {"bar": "missed, with an error in a change of 1.18 J/m², against a bar of 0.45 and 1.44 for predicting no change", "least_change_taken_as_resolved": "1.45 J/m²"}, "contact potential": {"bar": "missed, with an error in a change of 0.41 eV, against a bar of 0.30 and 0.82 for predicting no change", "least_change_taken_as_resolved": "0.45 eV"}}}, "warnings": ["Nothing tests how far the two crystals would react in time, or whether this interface could be grown. Other faces, endings or oxygen contents can give very different values."], "caution": "Some of these results are doubtful; see the notes after them.", "substrate": {"formula": "PaN", "space_group": "Fm-3m", "lattice_lengths_A": [4.935, 4.935, 4.935], "face": "(100)", "cells_in_the_ending": 1, "outer_planes_before_relaxing": "PaN, PaN at 2.5 Å", "on_the_relaxed_bare_face": "each element's outermost atom lies at a depth of 0.0 Å for N and 0.1 Å for Pa", "bare_work_function_eV": 2.68}, "film": {"formula": "NbP", "space_group": "I4_1md", "lattice_lengths_A": [3.334, 3.334, 11.399], "face": "(001)", "cells_in_the_ending": 1, "outer_planes_before_relaxing": "Nb, P at 0.9 Å, Nb at 2.8 Å", "on_the_relaxed_bare_face": "each element's outermost atom lies at a depth of 0.0 Å for P and 0.8 Å for Nb", "note": "The lattice lengths are the unstrained crystal's, and the bare levels the strained film's.", "bare_work_function_eV": 4.63}, "fit": "1 cell of NbP(001) on 1 of PaN(100), with [100] along [011], in 12.2 Å² and 20 atoms; the film is strained by +4.7% and +4.7% in the plane and −3.8% along its normal", "values": {"work_of_separation_J_per_m2": 3.51, "shortest_distance_across_A": 2.23, "contact_potential_eV": 1.95}, "standard_errors": {}, "definitions": {"work_of_separation_J_per_m2": "The energy to part the interface into two relaxed slabs, with the film still strained.", "shortest_distance_across_A": "The shortest distance between an atom of the substrate and one of the film.", "contact_potential_eV": "The film's work function less the substrate's, on the bare faces that join."}, "search": ["the learned potential PET-MAD, with D3's dispersion, relaxed 32 placings, and has a work of separation of 4.37 J/m² for this one, against its own bare slabs", "PaN ends, before relaxing and in one cell of its face, in PaN, PaN at 2.5 Å", "NbP ends, before relaxing and in one cell of its face, in Nb, P at 0.9 Å, Nb at 2.8 Å"], "other_endings": [], "bonding": "shortest distance across 2.23 Å (Nb–N, the film's atom first); contacts within 1.17 times their covalent radii and 0.7 Å of both atoms' shortest: Nb–N 8.2 per nm² at 2.23 Å, P–Pa 8.2 per nm² at 2.97 Å", "structure": {"cell_A": [[3.49, 0.0, 0.0], [0.0, 3.49, 0.0], [0.0, 0.0, 38.4]], "symbols": "Pa N Pa N Pa N Pa N Pa N P Nb P Nb P Nb P Nb P Nb", "substrate_atoms": 10, "positions_from_the_learned_potential_A": [[3.48, 3.48, 7.41], [1.71, 1.74, 7.34], [1.74, 1.74, 9.8], [3.48, 3.49, 9.7], [0.0, 0.0, 12.25], [1.74, 1.74, 12.25], [1.75, 1.75, 14.7], [3.48, 0.01, 14.76], [0.01, 0.04, 17.22], [1.74, 1.79, 17.07], [0.02, 0.16, 31.06], [1.77, 1.9, 30.28], [0.02, 1.91, 28.38], [1.77, 0.16, 27.47], [1.76, 1.91, 25.62], [0.01, 0.16, 24.74], [1.75, 0.16, 22.89], [0.01, 1.91, 22.01], [0.0, 0.16, 20.13], [1.75, 1.91, 19.38]], "relaxed_positions_A": [[3.48, 3.48, 7.41], [1.71, 1.74, 7.34], [1.74, 1.74, 9.8], [3.48, 3.49, 9.7], [0.0, 0.0, 12.25], [1.74, 1.74, 12.25], [1.75, 1.77, 14.69], [3.49, 0.02, 14.74], [0.0, 0.04, 17.19], [1.75, 1.78, 17.12], [0.01, 0.05, 31.11], [1.76, 1.8, 30.33], [0.01, 1.8, 28.43], [1.76, 0.05, 27.52], [1.75, 1.8, 25.67], [0.0, 0.05, 24.79], [1.75, 0.05, 22.92], [0.0, 1.79, 22.02], [0.0, 0.05, 20.15], [1.75, 1.79, 19.35]], "largest_force_eV_per_A": 0.051}, "notes_on_the_results": {"warnings": ["Alone, the slab of NbP has rearranged, moving an atom of Nb by 2.0 Å. Its bare levels are that slab's, and the work is measured against it.", "The new slab is one more start, and not a search of the face's reconstructions, and the second joined cell is one more placing. A lower joined cell would have a higher work, and could have another line-up and dipole. The comparison with measurements had each search's own bare slabs and joined cell, so it doesn't test a work that is found this way."]}, "run_times": ["structure search with the learned potential PET-MAD and D3 (20 atoms): 103 s on 16 vCPUs (Intel Xeon).", "r²SCAN+rVV10 relaxation of a slab in our DFT code, 2 runs (10 to 20 atoms): 111 to 363 s each on 16 vCPUs (AMD EPYC, Intel Xeon).", "r²SCAN+rVV10 single point of a slab in our DFT code, 2 runs (10 to 20 atoms): 24 to 111 s each on 16 vCPUs (AMD EPYC, Intel Xeon).", "r²SCAN+rVV10 relaxation of a slab in our DFT code (10 atoms): 37 s on 16 vCPUs (Intel Xeon).", "r²SCAN+rVV10 single point of a slab in our DFT code (10 atoms): 6 s on 16 vCPUs (AMD EPYC).", "r²SCAN+rVV10 single point of a slab in our DFT code, 5 runs (10 to 20 atoms): 24 to 133 s each on 8 vCPUs (Intel Xeon).", "r²SCAN+rVV10 relaxation of a slab in our DFT code, 2 runs (10 to 20 atoms): 84 to 97 s each on 8 vCPUs (Intel Xeon).", "search of a film's placings with the learned potential PET-MAD and D3 (20 atoms): 35 s on 16 vCPUs (AMD EPYC)."]}